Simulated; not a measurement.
{"formula": "Sr3Au2Al7", "space_group": "R-3m", "property": "relaxed structure and formation energy", "method": {"name": "r²SCAN", "program": "dft", "known_error": "On alloys and other crystals with few anions or none in our tests, it missed measured formation enthalpies by 0.05 eV per atom and volumes by 1.5% on average. Its competing phases and elements may have used any of our builds. Put on one zero, their energies agreed within 0.13 meV per atom in nine of ten, but about one magnetic run in fifty ended in another state."}, "notes": ["A learned potential took the relaxation's first steps, and DFT finished it. No distortion of lower symmetry was looked for, except any that an order of spins or orbitals brings, so the crystal may be unstable against one.", "The values with spin–orbit coupling rest on a further run, with no atom moved. All the others leave it out.", "The hull is built from a list of measured and predicted phases of these elements, in the same method. Most of those were relaxed by a learned potential and then loosely by DFT, which in a few left the potential's cell as it was.", "In our tests the cohesive energies of 22 transition metals missed by 0.4 eV per atom on average, and a compound carries its elements' errors in proportion.", "The states at the Fermi level are averaged over about 0.1 eV.", "A label such as Sr1 counts that element's sites, in the structure's order.", "The formation energy is relative to fcc Sr (ferromagnetic in r²SCAN, unlike the real metal; the moments lower that metal by about 8 meV per Sr atom), fcc Au and fcc Al.", "Our list of phases has no other structure of this formula, so none was compared."], "values": {"formation_energy_eV_per_atom": -0.436, "energy_above_hull_meV_per_atom": 61, "cohesive_energy_eV_per_atom": 3.55, "band_gap_eV": 0.0, "states_at_fermi_level_per_eV_per_atom": 0.42, "unenhanced_sommerfeld_coefficient_mJ_per_K2_per_mol_of_atoms": 0.99, "density_g_per_cm3": 5.39, "volume_Å3_per_atom": 21.72, "magnetic_order": "none", "formation_energy_with_spin_orbit_eV_per_atom": -0.445, "band_gap_with_spin_orbit_eV": 0.0, "states_at_fermi_level_with_spin_orbit_per_eV_per_atom": 0.42, "dimensions_of_bonding": 3, "is_polar": false, "nearest_neighbours_Å": {"Au–Al": 2.65, "Al–Al": 2.83, "Sr–Au": 3.34, "Sr–Al": 3.39}, "neighbours": {"Sr1": "6 Au at 3.34 Å, 12 Al at 3.59 Å and 2 Sr at 3.89 Å", "Sr2": "12 Al (9 at 3.39 and 3 at 3.41 Å) and 4 Sr (3 at 3.56 and 1 at 3.89 Å)", "Au": "6 Al (3 at 2.65 and 3 at 2.75 Å), 3 Sr at 3.34 Å and 3 Au at 3.34 Å", "Al1": "6 Al at 2.93 Å and 6 Sr at 3.39 Å [icosahedron]", "Al2": "2 Au at 2.65 and 2.75 Å, 5 Al (2 at 2.83, 1 at 2.93 and 2 at 2.95 Å) and 5 Sr (2 at 3.39, 1 at 3.41 and 2 at 3.59 Å) [icosahedron]"}, "lowest_mixture_of_other_formulas": [{"formula": "SrAuAl3", "space_group": "I4mm", "share_of_atoms": 0.625, "formation_energy_eV_per_atom": -0.539, "structure_is_by_analogy": true}, {"formula": "SrAl2", "space_group": "Imma", "share_of_atoms": 0.25, "formation_energy_eV_per_atom": -0.3, "structure_is_from": "the Materials Project"}, {"formula": "SrAuAl", "space_group": "P2_13", "share_of_atoms": 0.125, "formation_energy_eV_per_atom": -0.682, "structure_is_from": "Alexandria"}], "energy_above_that_mixture_meV_per_atom": 61}, "structure": {"cell": {"a": 5.78, "c": 27.023}, "sites": [["Sr", "3a", 0, 0, 0], ["Sr", "6c", 0, 0, 0.1439], ["Au", "6c", 0, 0, 0.3365], ["Al", "3b", 0, 0, 0.5], ["Al", "18h", 0.1633, 0.8367, 0.2548]], "relaxed_in": "r²SCAN", "before_relaxation": {"source": "a calculated one from the Alexandria database", "space_group": "R-3m", "cell": {"a": 5.82, "c": 27.089}, "sites": [["Sr", "3a", 0, 0, 0], ["Sr", "6c", 0, 0, 0.1431], ["Au", "6c", 0, 0, 0.3366], ["Al", "3b", 0, 0, 0.5], ["Al", "18h", 0.1629, 0.8371, 0.254]]}}, "notes_on_the_results": {"notes": ["No moments survive from a start with parallel spins."]}, "run_times": {"relaxation_and_ground_state": ["The learned potential PET-MAD, first guess at the structure, which DFT may not use (12 atoms): 20 s on 4 vCPUs (AMD EPYC).", "r²SCAN single point, 4 runs (12 atoms): from 8 s (196 k-points, light settings) to 21 s (392 k-points) on 4 vCPUs (AMD EPYC), summing to 54 s.", "r²SCAN relaxation (12 atoms, 196 k-points, 5 steps): 10 s on 16 vCPUs (AMD EPYC).", "r²SCAN single point with band energies (12 atoms, 196 k-points, bands at 98 k-points): 10 s on 16 vCPUs (AMD EPYC).", "r²SCAN single point with density of states (12 atoms, 108 k-points, 864-point k-mesh for the density of states): 10 s on 16 vCPUs (AMD EPYC).", "r²SCAN+SOC single point with density of states (12 atoms, 108 k-points, 864-point k-mesh for the density of states): 25 s on 16 vCPUs (AMD EPYC).", "Together these used 20 vCPU-minutes."]}}